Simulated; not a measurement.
{"formula": "La2AgAuGe2", "space_group": "P3m1", "property": "Bader charges", "method": {"name": "r²SCAN, with Bader's analysis of the density", "program": "our DFT code", "known_error": "In our tests on over 100 crystals, our DFT code's and VASP's mean charges of an element differed by 0.01 e in the median, and by about 0.3 e at most, in perchlorates, where our DFT code's match a calculation with all the electrons."}, "notes": ["Sites are numbered by element in the order of the structure's list, and are given only where an element's atoms differ by 0.05 e or more.", "A Bader charge is not an oxidation state: in a salt it's usually smaller, and in an alloy it also counts how the atoms share the space.", "Our own script averages the atoms' charges, and gives any maximum of the density on a bond between two like atoms of a non-metal or metalloid to those atoms.", "Electrons between the atoms, as in an electride, count as an atom's unless the density has a maximum there.", "The values leave out spin–orbit coupling."], "structure": {"cell": {"a": 4.524, "c": 8.123}, "sites": [["La", "1a", 0, 0, 0], ["La", "1a", 0, 0, 0.4976], ["Ag", "1b", "1/3", "2/3", 0.7378], ["Au", "1c", "2/3", "1/3", 0.238], ["Ge", "1b", "1/3", "2/3", 0.2759], ["Ge", "1c", "2/3", "1/3", 0.7729]], "relaxed_in": "r²SCAN", "starting_structure": "a calculated one from the Open Quantum Materials Database"}, "values": {"mean_charges_e": {"La": 1.61, "Ag": -0.57, "Au": -1.04, "Ge": -0.81}, "charges_of_unlike_sites_e": {"Ge1": -0.63, "Ge2": -0.98}, "mean_basin_volumes_Å3": {"La": 22.5, "Ag": 23.1, "Au": 26.5, "Ge": 24.7}}, "ground_state": {"method": "r²SCAN", "program": "our DFT code", "energy_above_hull_meV_per_atom": 2, "magnetic_order": "none"}, "run_times": {"this_property": ["Our DFT code, r²SCAN single point with Bader charges (6 atoms, 726 k-points): 25 s on 4 vCPUs (AMD EPYC)."]}}